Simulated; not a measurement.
{"formula": "SrRuO4", "space_group": "I4_1/a", "property": "dielectric response", "method": {"name": "PBEsol+U (U = 3.5 eV on Ru) perturbation theory, at 0 K, in its magnetic order and averaged over that order's domains", "program": "our DFT code", "known_error": "In our tests of PBEsol on magnetic insulators, nearly all with a U, the electronic permittivity was typically 17% above the measured one (17 crystals, whose mean errors ran from 5 to 40%), and the static one typically 15% off, mostly too high, and at worst by about 43% (19, many measured at room temperature), but no tested crystal had a moment on a 4d or 5d metal."}, "notes": ["The indices and the reflectance, at normal incidence, hold well below the gap and above the vibrations, and the polarisability is by Clausius and Mossotti's relation. A single permittivity is a mean over directions, and the single index and the reflectance follow from the mean electronic permittivity. The principal indices are listed lowest first, and the birefringence is their spread.", "Tensors have x along a and y in the plane of a and b, and a Born tensor is that of the atom at its site's listed position, with a row for each direction of the field.", "The listed frequencies are harmonic, at Γ and transverse, with each degenerate set given once. Stability away from Γ wasn't calculated.", "The remaining notes are on the crystal's structure and ground state.", "r²SCAN can choose the wrong magnetic order, or give one to a crystal that really has none."], "caution": "Some of these results are doubtful; see the notes after them.", "structure": {"origin_choice": 2, "cell": {"a": 5.379, "c": 12.096}, "sites": [["Sr", "4a", 0, 0.25, 0.125], ["Ru", "4b", 0, 0.25, 0.625], ["O", "16f", 0.1368, 0.0102, 0.7052]], "relaxed_in": "r²SCAN", "starting_structure": "a calculated one from the Open Quantum Materials Database"}, "values": {"static_permittivity": 25.0, "electronic_permittivity": 4.92, "ionic_permittivity": 20.1, "refractive_index": 2.22, "principal_refractive_indices": [2.205, 2.225, 2.225], "birefringence": 0.02, "reflectance_below_the_gap": 0.143, "electronic_polarisability_Å3_per_formula_unit": 11.6, "static_permittivity_tensor": [[31.0, 0, 0], [0, 31.0, 0], [0, 0, 13.0]], "electronic_permittivity_tensor": [[4.95, 0, 0], [0, 4.95, 0], [0, 0, 4.86]], "born_charges_e": [{"site": "Sr", "mean": 3.04, "tensor": [[3.14, -0.22, 0], [0.22, 3.14, 0], [0, 0, 2.85]]}, {"site": "Ru", "mean": 4.11, "tensor": [[4.01, 0.36, 0], [-0.36, 4.01, 0], [0, 0, 4.32]]}, {"site": "O", "mean": -1.79, "tensor": [[-1.46, 0.63, -0.43], [0.7, -2.11, 0.7], [-0.33, 0.8, -1.79]]}], "infrared_active_frequencies_cm-1": [65, 127, 153, 167, 239, 341, 745, 748], "permittivity_that_each_adds": [14.5, 0.07, 1.22, 2.16, 1.09, 0.17, 0.29, 0.61], "other_optical_frequencies_cm-1": [69, 94, 128, 157, 169, 199, 210, 288, 289, 289, 302, 362, 739, 776, 811, 833], "highest_polar_longitudinal_frequency_cm-1": 819}, "ground_state": {"method": "r²SCAN", "program": "our DFT code", "energy_above_hull_meV_per_atom": 0, "magnetic_order": "antiferromagnetic"}, "notes_on_the_results": {"notes": ["Perturbation theory here doesn't take r²SCAN with spin, so the crystal was relaxed again in PBEsol+U, with a U of 3.5 eV on Ru. These results are for that crystal, and the structure that is given is the one from which it began. The new cell is 1.8% smaller, and its gap on the k-mesh is 0.79 eV.", "Of the 20.1 that the ions add to the mean permittivity, 14.5 comes from the vibration at 65 cm⁻¹ (kinetic energy 89% O) and 2.16 from that at 167 cm⁻¹ (70% O and 30% Sr). The polar vibrations' mean frequency, weighted by what each adds and taken over inverse squares, is 75 cm⁻¹.", "The lowest optical vibration's kinetic energy is 89% O, and the highest one's 100% O.", "With so narrow a gap the electronic permittivity can be far off.", "The structure's symmetry forbids piezoelectricity.", "The remaining notes are on the crystal's structure and ground state.", "An estimate puts this formula's other structure higher. It rests on a stored DFT result in VASP's r²SCAN, shifted by a fit to the scale of our DFT code's r²SCAN. Only the shift depends on a structure that a learned potential relaxed.", "Without a U, the gap in r²SCAN of a compound with moments on an open d shell can be several times too narrow.", "The ground state leaves out spin–orbit coupling, which is strong on Ru, and can change or remove the moments, and with them the order and any gap."]}, "run_times": {"this_property": ["Our DFT code, PBEsol+U single point, 6 runs (24 atoms, spin-polarised): from 7 s (36 k-points) to 47 s (120 k-points) on 16 vCPUs, summing to 2.1 min.", "Our DFT code, PBEsol+U single point, 2 runs (24 atoms, 3×3×3 k-mesh, spin-polarised, light settings): 22 to 23 s each on 4 vCPUs (Intel Xeon).", "Our DFT code, PBEsol+U search for the lowest filling of the orbitals, 3 runs (24 atoms, 8 k-points, spin-polarised, light settings): 11 to 41 s each on 4 vCPUs (Intel Xeon), summing to 68 s.", "Our DFT code, PBEsol+U relaxation, 2 runs (24 atoms, 60 k-points, spin-polarised, 7 steps): 97 s to 2.9 min each on 16 vCPUs (Intel Xeon).", "Our DFT code, PBEsol+U single point with band energies, 2 runs (24 atoms, 120 k-points, spin-polarised): 39 s (bands at 36 k-points) and 49 s (bands at 202 k-points) on 16 vCPUs.", "Our DFT code, PBEsol+U DFPT Γ-point phonons, permittivity and Born charges with their ground state (24 atoms, 64 k-points, 64-point k-mesh for the field's response in a reduced basis, spin-polarised): 73 min on 16 vCPUs (Intel Xeon).", "Together these used 22 vCPU-hours."]}}